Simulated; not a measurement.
{"formula": "Y4HfZn5", "space_group": "P4/mmm", "property": "orbital make-up of the electronic states", "method": {"name": "r²SCAN, with Löwdin's projections of the states", "program": "our DFT code", "known_error": "In our tests on 61 crystals, our DFT code and VASP agreed within 0.05 eV on a centre and 1 point on a share nine times in ten, but another choice of orbitals often changes a share by 10 to 60% of itself, and typically moves a centre by 0.1 eV, or by 0.3 for an early metal's d and 0.7 for a metal's p."}, "notes": ["Our DFT code projects the states on free atoms' orbitals, made orthogonal by Löwdin's method, and our own script averages over energy, so counts and shares are approximate.", "A shell's centre is the mean energy of the middle 80% of its filled states, over all its element's atoms, and its marks are the means around their 10% and 90% points. Its count includes its share of the bonds, so a formally empty shell has one too.", "In our tests against measurement (in arXiv:1505.05245 and arXiv:2007.11150), r²SCAN put the d states of Zn and Cd 1.6 to 3.2 eV too high.", "Energies are from the Fermi level, and states are counted down to −17 eV. A shell may have gaps between its marks, so its centre is a mean and needn't be a level. Weight in a distant band can pull a mark far out, and the centre too.", "Densities of states are of both spins, and are converged to about 5%, except beside narrow peaks and in dips. Those at the Fermi level are averaged over about 0.1 eV, so beside a steep edge they take in its tail.", "The rest of the states lies in shells that aren't named, such as most elements' outer s, or in no orbital, as between the atoms. Most metals' empty p shells aren't projected on, so their neighbours' counts and shares take in part of that weight.", "The d shell of Y is wide enough to take in part of the neighbours' states, so its weight in the filled states and at the Fermi level can be too high.", "These states are calculated without spin–orbit coupling, which would split Hf 5d."], "structure": {"cell": {"a": 3.494, "c": 17.625}, "sites": [["Y", "2g", 0, 0, 0.1907], ["Y", "2g", 0, 0, 0.3968], ["Hf", "1a", 0, 0, 0], ["Zn", "1d", 0.5, 0.5, 0.5], ["Zn", "2h", 0.5, 0.5, 0.0829], ["Zn", "2h", 0.5, 0.5, 0.2934]], "relaxed_in": "r²SCAN", "starting_structure": "a calculated one from the Alexandria database"}, "values": {"filled_shells": {"Y 4d": {"electrons_per_atom": 2.5, "centre_eV": -1.76, "lower_mark_eV": -4.8, "upper_mark_eV": -0.2}, "Hf 5d": {"electrons_per_atom": 3.5, "centre_eV": -1.87, "lower_mark_eV": -5.2, "upper_mark_eV": -0.3}, "Zn 3d": {"electrons_per_atom": 9.9, "centre_eV": -7.23, "lower_mark_eV": -7.4, "upper_mark_eV": -7.1}}, "states_at_the_fermi_level_per_eV_per_atom": 0.83, "mean_states_per_eV_per_atom_in_ranges_from_the_fermi_level": {"−1.5 to 0 eV": 0.68, "−0.3 to 0 eV": 0.78, "0 to 0.3 eV": 0.84, "0 to 1.5 eV": 0.67}, "shares_at_the_fermi_level_percent": {"Y 4d": 67, "Hf 5d": 12, "Zn 3d": 1, "the rest": 19}, "states_at_the_fermi_level_per_eV_per_atom_of_its_element": {"Y 4d": 1.4, "Hf 5d": 1.01, "Zn 3d": 0.022}}, "ground_state": {"method": "r²SCAN", "program": "our DFT code", "energy_above_hull_meV_per_atom": 35, "magnetic_order": "none"}, "notes_on_the_results": {"notes": ["Within 1.5 eV of the Fermi level the density of states, per eV and atom and averaged over about 0.1 eV, is highest (1.10) at the upper end of that range. Within 1.5 eV of the Fermi level it is lowest (0.38) at +0.65 eV."]}, "run_times": {"this_property": ["Our DFT code, r²SCAN single point with density of states (10 atoms, 300 k-points, 1,444-point k-mesh for the density of states): 21 s on 16 vCPUs (AMD EPYC)."]}}